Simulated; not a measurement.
{"formula": "Mo3Al2GeSi3", "space_group": "C2", "property": "orbital make-up of the electronic states", "method": {"name": "r²SCAN, with Löwdin's projections of the states", "program": "our DFT code", "known_error": "In our tests on 61 crystals, our DFT code and VASP agreed within 0.05 eV on a centre and 1 point on a share nine times in ten, but another choice of orbitals often changes a share by 10 to 60% of itself, and typically moves a centre by 0.1 eV, or by 0.3 for an early metal's d and 0.7 for a metal's p."}, "notes": ["Our DFT code projects the states on free atoms' orbitals, made orthogonal by Löwdin's method, and our own script averages over energy, so counts and shares are approximate.", "A shell's centre is the mean energy of the middle 80% of its filled states, over all its element's atoms, and its marks are the means around their 10% and 90% points. Its count includes its share of the bonds, so a formally empty shell has one too.", "Energies are from the Fermi level, and states are counted down to −17 eV. A shell may have gaps between its marks, so its centre is a mean and needn't be a level. Weight in a distant band can pull a mark far out, and the centre too.", "Densities of states are of both spins, and are converged to about 5%, except beside narrow peaks and in dips. Those at the Fermi level are averaged over about 0.1 eV, so beside a steep edge they take in its tail.", "The rest of the states lies in shells that aren't named, such as most elements' outer s, or in no orbital, as between the atoms. Most metals' empty p shells aren't projected on, so their neighbours' counts and shares take in part of that weight."], "structure": {"cell": {"a": 4.718, "b": 8.194, "c": 6.589, "beta": 90.01}, "sites": [["Mo", "2a", 0, 0, 0], ["Mo", "4c", 0.2479, 0.2471, 0.673], ["Al", "4c", 0.2425, 0.4155, 0.3364], ["Ge", "2a", 0, 0.6606, 0], ["Si", "2a", 0, 0.3399, 0], ["Si", "4c", 0.2487, 0.0807, 0.3375]], "relaxed_in": "r²SCAN", "starting_structure": "a calculated one, made by putting other elements into a structure from the Materials Project or the Crystallography Open Database and relaxing it with the learned potential PET-OMat"}, "values": {"filled_shells": {"Mo 4d": {"electrons_per_atom": 5.6, "centre_eV": -2.49, "lower_mark_eV": -6.2, "upper_mark_eV": -0.6}, "Al 3p": {"electrons_per_atom": 2.1, "centre_eV": -4.3, "lower_mark_eV": -10.1, "upper_mark_eV": -1.2}, "Ge 4s": {"electrons_per_atom": 1.2, "centre_eV": -9.08, "lower_mark_eV": -12.1, "upper_mark_eV": -3.3}, "Ge 4p": {"electrons_per_atom": 2.6, "centre_eV": -4.45, "lower_mark_eV": -9.3, "upper_mark_eV": -1.6}, "Si 3p": {"electrons_per_atom": 2.7, "centre_eV": -4.04, "lower_mark_eV": -8.4, "upper_mark_eV": -1.5}}, "states_at_the_fermi_level_per_eV_per_atom": 0.52, "mean_states_per_eV_per_atom_in_ranges_from_the_fermi_level": {"−1.5 to 0 eV": 0.49, "−0.3 to 0 eV": 0.57, "0 to 0.3 eV": 0.33, "0 to 1.5 eV": 0.17}, "shares_at_the_fermi_level_percent": {"Mo 4d": 80, "Si 3p": 6, "Al 3p": 5, "Ge 4p": 3, "the rest": 5}, "states_at_the_fermi_level_per_eV_per_atom_of_its_element": {"Mo 4d": 1.25, "Al 3p": 0.13, "Ge 4s": 0.019, "Ge 4p": 0.13, "Si 3p": 0.098}}, "ground_state": {"method": "r²SCAN", "program": "our DFT code", "energy_above_hull_meV_per_atom": 22, "magnetic_order": "none"}, "notes_on_the_results": {"notes": ["Within 1.5 eV of the Fermi level the density of states, per eV and atom and averaged over about 0.1 eV, is highest (0.78) at the lower end of that range. Unaveraged, it is under 0.002, as in a gap or a very light band, from about +1.04 to +1.24 eV."]}, "run_times": {"this_property": ["Our DFT code, r²SCAN single point with density of states (9 atoms, 486 k-points, 2,560-point k-mesh for the density of states): 48 s on 16 vCPUs (AMD EPYC)."]}}